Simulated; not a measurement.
{"formula": "Hf3ZrO8", "space_group": "P1", "property": "surface energy and band edges", "of": {"face": "(1 1 -1)", "terminations": ["half a plane of O, with O at 0.30 Å and O at 0.42 Å beneath it as cut", "half a plane of O, with 2 O at 0.81 Å beneath it as cut"]}, "method": {"name": "r²SCAN on a slab", "program": "dft"}, "notes": ["The cut leaves half of one plane on each side, and a face that ends in a whole plane can have very different values.", "The cut breaks 11.0 Hf–O (2.03 to 2.23 Å) and 5.5 Zr–O (2.15 to 2.26 Å) bonds per nm², for the two new faces together.", "The slab's two sides differ, so its energy and stress are their means, and any pair of numbers is in the order of the terminations.", "The slab is bare and stoichiometric. A learned potential (PET-OMat) chose its cut.", "The values leave out spin–orbit coupling.", "The remaining notes are on the crystal's structure and ground state.", "The gap in r²SCAN is typically 20 to 30% too narrow, by our tests."], "caution": "Some of these results are doubtful; see the notes after them.", "values": {"mean_surface_energy_J_per_m2": null, "ionisation_energy_eV": null, "electron_affinity_eV": null}, "structure": {"cell": {"a": 5.041, "b": 5.069, "c": 5.256, "alpha": 90.09, "beta": 90.01, "gamma": 90.15}, "sites": [["Hf", "1a", 0, 0, 0], ["Hf", "1a", 0, 0.5007, 0.4353], ["Hf", "1a", 0.5346, 0.5004, 0.9356], ["Zr", "1a", 0.5329, 0.0008, 0.4989], ["O", "1a", 0.1954, 0.1417, 0.3358], ["O", "1a", 0.2008, 0.6429, 0.1035], ["O", "1a", 0.3369, 0.1406, 0.8374], ["O", "1a", 0.3373, 0.6371, 0.6027], ["O", "1a", 0.7301, 0.2514, 0.1981], ["O", "1a", 0.7312, 0.7498, 0.2353], ["O", "1a", 0.8069, 0.2504, 0.7001], ["O", "1a", 0.8076, 0.7491, 0.7367]], "relaxed_in": "r²SCAN", "starting_structure": "an ordered model of a disordered alloy, made by putting other elements into a structure from the Materials Project or the Crystallography Open Database and relaxing it with the learned potential PET-OMat", "slab": {"atoms": 144, "thickness_A": 17.7, "surface_cell": {"a": 7.28, "b": 12.49, "gamma": 91.3}}}, "ground_state": {"method": "r²SCAN", "program": "dft", "energy_above_hull_meV_per_atom": 20, "magnetic_order": "none"}, "notes_on_the_results": {"notes": ["As cut, the slab has an electric field inside, from a polar cut or from charge that passes between its sides, and it wasn't relaxed. Another termination of this face needn't have one. Such a field tilts a slab's levels, and makes its energy depend on its thickness. So its figures are unreliable, and none is given as a value."], "on_the_method": {"known_error": "None applies, since it gives no value."}}, "run_times": {"this_property": ["The learned potential PET-OMat, first guess at the structure, which DFT may not use (12 atoms): 9 s on 4 vCPUs (Intel Xeon).", "The learned potential PET-OMat, screening and relaxations of candidate slabs, 6 runs (at most 128 atoms): from 92 s (1 face) to 3.4 min (12 faces) on 16 vCPUs, summing to 12 min.", "r²SCAN single point, 24 runs: from 20 s (36 atoms, 16 k-points, cell with vacuum) to 17 min (144 atoms, 40 k-points, cell with vacuum) on 16 vCPUs (AMD EPYC), summing to 84 min.", "r²SCAN single point, 10 runs: from 10 s (12 atoms, 80 k-points) to 55 s (24 atoms, 54 k-points) on 4 vCPUs, summing to 3.6 min.", "r²SCAN relaxation in a fixed cell, 2 runs (12 k-points, cell with vacuum): 30 s (36 atoms, 6 steps) and 85 s (60 atoms, 8 steps) on 16 vCPUs (AMD EPYC).", "r²SCAN single point with band energies (60 atoms, 12 k-points, bands at 29 k-points, cell with vacuum): 79 s on 16 vCPUs (AMD EPYC).", "r²SCAN single point with band energies, 2 runs (12 atoms, bands at 1 k-point): 8 s (36 k-points) and 9 s (48 k-points) on 4 vCPUs (AMD EPYC).", "HSE06 single point with band energies (12 atoms, 36 k-points, bands at 2 k-points): 36 s on 16 vCPUs (AMD EPYC).", "HSE06 single point (36 atoms, 6 k-points, cell with vacuum): 8.5 min on 16 vCPUs (AMD EPYC).", "Together these used 29 vCPU-hours.", "These runs were for 10 cuts of its faces together."]}}